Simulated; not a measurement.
{"formula": "BaAg2Zn3", "space_group": "P6/mmm", "property": "Bader charges", "method": {"name": "r²SCAN, with Bader's analysis of the density", "program": "our DFT code", "known_error": "In our tests on over 100 crystals, our DFT code's and VASP's mean charges of an element differed by 0.01 e in the median, and by about 0.3 e at most, in perchlorates, where our DFT code's match a calculation with all the electrons."}, "notes": ["A Bader charge is not an oxidation state: in a salt it's usually smaller, and in an alloy it also counts how the atoms share the space.", "Our own script averages the atoms' charges, and gives any maximum of the density on a bond between two like atoms of a non-metal or metalloid to those atoms.", "Electrons between the atoms, as in an electride, count as an atom's unless the density has a maximum there."], "values": {"mean_charges_e": {"Ba": 1.19, "Ag": -0.47, "Zn": -0.09}, "mean_basin_volumes_Å3": {"Ba": 26.3, "Ag": 21.4, "Zn": 19.0}}, "structure": {"cell": {"a": 5.74, "c": 4.428}, "sites": [["Ba", "1a", 0, 0, 0], ["Ag", "2c", "1/3", "2/3", 0], ["Zn", "3g", 0.5, 0, 0.5]], "relaxed_in": "r²SCAN", "starting_structure": "a calculated one from the Alexandria database"}, "ground_state": {"method": "r²SCAN", "program": "our DFT code", "energy_above_hull_meV_per_atom": 70, "magnetic_order": "none"}, "notes_on_the_results": {"notes": ["The remaining notes are on the crystal's structure and ground state.", "Another structure of this formula, one from Alexandria in space group Cmcm, lies 36 meV per atom below the crystal."]}, "run_times": {"this_property": ["Our DFT code, r²SCAN single point with Bader charges (6 atoms, 891 k-points): 34 s on 4 vCPUs (Intel Xeon)."]}}